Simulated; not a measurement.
{"formula": "Mg2(O2)F5", "space_group": "Cmmm", "property": "band gap and magnetic moments under pressure", "method": {"name": "r²SCAN, from cells of slightly less and more volume with the shape and atoms relaxed, at 0 K", "program": "dft", "known_error": "In our tests of r²SCAN on nine mostly stiff crystals without moments, the gap's dE/d ln V was on average 1.0 eV from the measured one and its dE/dP 7 meV per GPa, though a soft crystal's error per GPa can be many times that, and those tests say nothing of a magnet's slopes."}, "notes": ["The remaining notes are on the crystal's structure and ground state.", "r²SCAN can choose the wrong magnetic order, or give one to a crystal that really has none."], "caution": "The crystal's structure or ground state is in some doubt; see the notes after the results.", "values": {"gap_slope_with_pressure_meV_per_GPa": 24.6, "gap_slope_with_log_volume_eV": -1.99, "least_direct_gap_slope_with_log_volume_eV": -2.1, "log_moment_slope_with_log_volume": 0.38, "hydrostatic_bulk_modulus_GPa": 80.7}, "structure": {"cell": {"a": 3.917, "b": 12.561, "c": 4.015}, "sites": [["Mg", "4i", 0, 0.1541, 0], ["O", "4j", 0, 0.4545, 0.5], ["F", "2a", 0, 0, 0], ["F", "4i", 0, 0.3164, 0], ["F", "4j", 0, 0.145, 0.5]], "relaxed_in": "r²SCAN", "starting_structure": "a calculated one from the Alexandria database"}, "ground_state": {"method": "r²SCAN", "program": "dft", "energy_above_hull_meV_per_atom": 50, "band_gap_eV": 0.98, "magnetic_order": "ferromagnetic", "kind_of_order_is_decided_in_this_method": false}, "notes_on_the_results": {"notes": ["With 2% less and more volume (steps of 0.02 in ln V), and the shape and atoms relaxed, in the same magnetic order, the pressure changes by +1.69 and −1.54 GPa, which is a bulk modulus of 80.7 GPa. Each 1% of volume changes a by 0.28%, b by 0.34% and c by 0.38%.", "The r²SCAN gap changes by +39 meV when squeezed and by −40 meV when stretched, so dE/d ln V is −1.99 eV and dE/dP is 24.6 meV per GPa.", "The least direct gap changes by +42 meV when squeezed and by −42 meV when stretched, so its dE/d ln V is −2.10 eV and its dE/dP is 26.0 meV per GPa.", "The integral of the spin density's size, which is 0.14 μB per atom, changes by −0.74% when squeezed and by +0.79% when stretched, so d ln m/d ln V is 0.38. The net moment doesn't change.", "The remaining notes are on the crystal's structure and ground state.", "The crystal's relaxation began in space group C2/m with 9 atoms in the primitive cell, and ended within 0.03 Å of the higher symmetry of space group Cmmm.", "The magnetic order is undecided, since the lowest states are too close to rank with confidence.", "Where a spin is spread over several atoms, as here, the gap in r²SCAN was typically about half of HSE06's in our tests."]}, "run_times": {"this_property": ["r²SCAN relaxation in a fixed cell, 7 runs (9 atoms, 405 k-points, spin-polarised): from 9 s (2 steps) to 22 s (5 steps) on 16 vCPUs (AMD EPYC), summing to 1.8 min.", "r²SCAN single point with band energies, 3 runs (9 atoms, 405 k-points, spin-polarised): from 8 s (bands at 79 k-points) to 9 s (bands at 89 k-points) on 16 vCPUs (AMD EPYC), summing to 26 s.", "Together these used 35 vCPU-minutes."]}}